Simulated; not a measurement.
{"material": "amorphous Al₀.₉Pr₀.₁O₁.₅ on GaN", "family": "amorphous insulators on GaN and silicon carbide", "design": {"channel": "GaN", "host": "Al", "guest": "Pr", "share": 0.1, "nitrogen": 0}, "what": "band alignment of amorphous Al₀.₉Pr₀.₁O₁.₅ on GaN(0001)", "method": "The line-up is the mean of 10 stacks in r²SCAN, and the insulator's edges are the median of 6 vibrating cells in dielectric-dependent PBE0. All were quenched with the learned potential PET-MAD. The channel's edges are HSE06's, with spin–orbit coupling. The code is our DFT code, but for the channel's lattice and spin–orbit shift and the permittivity, which are VASP's. The interfaces are abrupt, with no interlayer. A stack has a gap if r²SCAN gives it over 0.3 eV at its one k-point. The others are averaged in, and the barriers are unsound if they are the majority. VASP is version 6.6.1, in our patched build r9 for the channel, and our patched build r10 for the permittivity. Stacks and cells of the glass are tested by their structures, with limits of our own, and those that fail are left out of the means. A stack fails if no chain of bonds leads through its insulator, if it holds a molecule of N₂, or if it partly crystallised. A cell of the glass fails for either of the last two reasons, and also counts as partly crystallised if neighbouring cations' bond-order vectors q₆ overlap by over 0.5 on average. One with a bond between two anions is also run in r²SCAN on 2×2×2 k-points, and fails unless it has a gap of at least 0.5 eV there. Any that fail several tests are counted under only one. The method's own check against measurements was made without these tests. PET-MAD gives forces in two ways, as the gradient of its energy and by a quicker direct prediction, which needn't agree with it. The glass alone was quenched with the gradient. The stacks, and the glasses in the method's own check against measurements, were quenched with the direct forces. On average, the middles of the stacks' films are 96% as dense as the glass. The optical permittivity is from r²SCAN in VASP.", "check_against_measurements": {"summary": "Barriers for holes were compared with 18 photoemission values from three groups, mostly of simple oxides on GaN. A change of insulator within one group's values was 0.63 eV off, against 1.03 eV for predicting no change, but among the metal oxides alone it was hardly better than predicting no change. Barriers for electrons failed the same check (1.6 eV off, no better than no change), and oxynitrides, the interface's own dipole and the other properties are unchecked.", "properties": {"barrier for holes": {"bar": "missed, with an error in a change of 0.63 eV, where 0.5 was allowed and predicting no change gives 1.03", "least_change_taken_as_resolved": "0.65 eV"}}, "failed": {"barrier for electrons": "an error in a change of 1.63 eV, against a bar of 0.50 and 1.60 for predicting no change"}}, "known_limit": "Against 12 measured cases on GaN and SiC, ten of this method's conduction edges were within about 0.8 eV, as often high as low. MgO's was about 3 eV too low, and that of an oxide of Al and Ti 1.5 eV too high. So a change in the barrier for electrons between insulators was no better than predicting none. Where our DFT code holds a lanthanide's 4f shell in the core, it uses pslibrary's PAW files with an added f projector. That projector was set by agreement with VASP, so a repeat in VASP isn't wholly independent.", "caveats": ["The learned potential treated Pr as La. DFT has Pr with its 4f shell in the core, so the edges leave out any 4f levels.", "By our own rule, a cell is partly crystallised if its cations' strongest Bragg peak is over half a perfect crystal's. Glassy ones have 0.15 to 0.4 of it, and some lie between.", "The hybrid's gaps of these glasses can miss those of real films by about 2 eV either way. Silica's is 9.9 eV against a measured 8.9 (Afanas'ev and Stesmans, 2000), and MgO's barriers on GaN are 2.3 eV for holes and 0.1 for electrons, against a measured 1.2 and 2.8 (Supardan and colleagues, 2019)."], "against_photoemission": "This very pair wasn't compared. In the check's Al₂O₃ on GaN, the insulator's conduction edge over the channel's valence edge is 0.13 eV above the median of 3 series of measurements (whose values span 0.8 eV), and the barrier for holes is within 0.1 eV of the median of 2 series of measurements (whose values span 0.8 eV). This design may miss by another amount.", "percent_of_stacks_with_a_gap": 100.0, "channel_gap_ev": 3.154, "values": {"electron_barrier_ev": 2.581, "hole_barrier_ev": 1.141, "insulator_gap_ev": 6.876, "density_g_cm3": 3.436, "optical_permittivity": 2.838}, "standard_errors_of_sampling": {"electron_barrier_ev": 0.123, "hole_barrier_ev": 0.164, "insulator_gap_ev": 0.119, "density_g_cm3": 0.051, "optical_permittivity": 0.033}, "tests_of_the_structures": {"stacks": {"calculated": 10, "passed": 10}, "cells_of_the_glass": {"calculated": 6, "passed": 6}}, "definitions": "The barrier for holes is the channel's valence edge less the insulator's, and that for electrons is the insulator's conduction edge less the channel's. By our own rule, the glass's valence edge passes over one filled level for every 20 anions, which in oxides usually puts it 0.2 to 0.7 eV under the highest, and with nitrogen can put it further. Its conduction edge passes over up to as many empty levels that are spread over fewer than ten atoms.", "run_times": ["r²SCAN and HSE06 on the channel's crystal in our DFT code (4 atoms): 11 s on 16 vCPUs (Intel Xeon).", "melt and quench of the insulator on the channel with PET-MAD, 10 runs (302 atoms): 837 to 2,326 s each on 16 vCPUs (AMD EPYC, Intel Xeon).", "r²SCAN relaxation of the stack in our DFT code, 10 runs (392 atoms): 402 to 1,560 s each on 16 vCPUs (AMD EPYC, Intel Xeon).", "melt, quench and vibrations of the glass with PET-MAD, on its energy's gradient, 6 runs (120 atoms): 4,096 to 5,014 s each on 4 vCPUs (AMD EPYC).", "r²SCAN relaxation of the glass in our DFT code, 6 runs (120 atoms): 87 to 189 s each on 16 vCPUs (AMD EPYC, Intel Xeon).", "levels of the glass in our DFT code, once with HSE06 and twice with dielectric-dependent PBE0, 6 runs (120 atoms): 158 to 333 s each on 16 vCPUs (AMD EPYC, Intel Xeon)."]}